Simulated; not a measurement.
{"material": "amorphous SiO₂/largely crystalline HfO₂ with an oxide layer of 75% Cs and 25% Pb", "family": "dipole layers between amorphous silica and largely crystalline hafnia", "design": {"dopant": "Cs", "codopant": "Pb", "share": 25}, "added_cations_1e14_per_cm2": {"Cs": 5.44, "Pb": 1.81}, "method": "Learned potentials made this structure. NEP89 quenched the two films, and PET-MAD relaxed them, and then, with every mass set to 25 u, melted the middle of the stack at 5000 K, held it at 3200 K for 4.5 ps, cooled it to 1400 K in 9 ps and then to 100 K, and relaxed it. r²SCAN at 500 eV (PAW, Γ point, dipole correction) then relaxed it for up to 12 steps, towards 0.12 eV/Å. Atoms tagged 0 stayed where the potentials put them, and those tagged 2 moved as one body. The undoped stacks' and crystalline oxides' values were calculated beforehand in the DFT code, with the same PAW files. A threshold shift is the vacuum step of a blank, which is the same stack with a layer of HfO₂, less this stack's.", "check_against_measurements": "This method missed its check: for six elements, differences between mean shifts were 0.32 V off, where 0.25 was allowed and predicting no change gives 0.44. That supports a large change's direction, and not its size. The other quantities are unchecked. No measured shift was compared for Cs. No measured shift was compared for Pb.", "limits": "There is no silicon channel, gate metal or fixed charge, and the layer was put at the interface by hand. The potentials have no explicit long-range electrostatics. PET-MAD's energies favour large dipoles more than r²SCAN's do, so it probably exaggerates differences between layers. The slab's free faces can set its gap. The melt's height is fixed by an assumed volume for each oxide, which the added thickness mostly repeats.", "note": "This is one small glass. Its step scatters from glass to glass by 0.6 to 1.2 V, depending on the layer, so only the mean of many is a prediction. A state's shares are as the DFT code divides it among the atoms, and another division would give other shares.", "zero_of_the_shifts": "The blank only adds HfO₂ to HfO₂, which should shift nothing, yet its vacuum step lies 0.26 ± 0.05 V from that of the stack with no layer, for an unknown cause. So the zero of these shifts is unsure by about that much, and those from the blank were mostly more negative than the measured ones.", "threshold_shift_of_all_cells_V": {"mean": -2.036, "standard_error": 0.105, "cells": 127, "mean_from_the_stack_with_no_layer": -1.767}, "r2SCAN": {"vacuum_step_hafnia_less_silica_eV": -0.979, "slab_gap_eV": 3.416, "highest_filled_state_shares": {"O": 0.93, "Si": 0.06, "Hf": 0.0, "Cs": 0.01, "Pb": 0.0}, "lowest_empty_state_shares": {"O": 0.46, "Si": 0.0, "Hf": 0.54, "Cs": 0.0, "Pb": 0.0}, "threshold_shift_V": -0.546, "largest_force_left_eV_per_angstrom": 0.049, "dopants": {"Cs": {"effective_coordination_number": 5.8, "oxygen_bond_angstrom": 3.13, "share_of_its_oxygens_on_Si": 0.72, "share_of_its_oxygens_on_Hf": 0.32}, "Pb": {"effective_coordination_number": 3.4, "oxygen_bond_angstrom": 2.292, "share_of_its_oxygens_on_Si": 0.33, "share_of_its_oxygens_on_Hf": 0.67}}, "Si_O_Si_bridges": 44, "oxygens_on_one_Si": 8, "O_O_bonds": 0}, "structure_from_the_learned_potentials": {"cell_angstrom": [10.5, 10.5, 30.0], "elements": "O Si Si O O O Si O O O O Si O Si Si O Si Si O O O Si Si O O O O O O O O O Si O O O Si Si O O O Si O O O O Si O Si O Si O O O O Si O O Si Si O O Si Si O O Si O Si O O O Hf O O Hf O O Hf O O O Hf Hf Hf O O Hf O O Hf O O Hf O O O Hf O O O O O O Hf Hf O O O O O O O O O O O Hf Hf O O O O O O Hf Hf O O Hf O O Hf Hf Hf O O O O Hf O Hf Hf Hf O Cs Cs O O Pb Cs O Cs O Cs Pb Cs", "tags": "1101111001111010111110111011011110010100000000110000011001111100100100001221221122211221221112221111111221112112122212211121221222112222211112211111111111111", "positions_angstrom": [[1.159, 2.446, 9.701], [1.655, 8.063, 9.284], [0.545, 3.571, 8.706], [10.216, 2.994, 11.97], [0.1, 4.745, 9.748], [8.536, 1.668, 9.741], [3.828, 2.228, 12.054], [4.433, 6.752, 5.119], [5.133, 9.379, 5.615], [9.827, 6.042, 12.013], [4.862, 5.51, 9.365], [10.022, 6.107, 10.472], [9.036, 0.858, 12.862], [8.955, 9.348, 6.755], [4.025, 10.281, 13.862], [5.259, 4.156, 5.175], [10.122, 10.342, 12.17], [5.754, 8.473, 15.739], [10.383, 9.176, 13.204], [6.012, 1.529, 10.019], [7.554, 2.76, 11.926], [8.358, 6.497, 8.009], [3.577, 9.942, 10.947], [4.777, 3.445, 11.877], [2.284, 2.877, 12.157], [4.256, 7.725, 7.556], [8.676, 6.496, 9.581], [0.942, 0.703, 11.757], [6.817, 6.023, 7.933], [4.255, 1.332, 13.4], [6.255, 7.195, 14.969], [5.332, 9.724, 14.691], [5.893, 0.072, 9.313], [9.848, 2.943, 7.732], [9.446, 10.3, 7.969], [3.514, 1.049, 10.927], [4.066, 5.213, 5.553], [1.015, 2.268, 11.341], [5.896, 3.523, 7.585], [5.955, 1.586, 5.66], [10.474, 4.151, 5.442], [6.244, 3.152, 6.039], [1.408, 8.662, 7.792], [2.59, 8.597, 5.552], [10.284, 9.016, 5.83], [8.441, 7.936, 7.329], [7.258, 2.518, 10.37], [9.53, 9.892, 10.694], [6.064, 0.06, 6.273], [7.864, 3.404, 5.853], [1.165, 8.214, 6.259], [2.559, 4.74, 5.105], [1.379, 4.453, 7.608], [7.334, 9.844, 9.38], [4.92, 9.563, 10.112], [1.242, 4.994, 6.057], [0.971, 6.608, 6.088], [2.606, 6.721, 9.221], [8.891, 2.512, 12.826], [8.786, 0.084, 9.437], [3.796, 9.389, 12.475], [7.063, 4.004, 9.748], [9.262, 3.897, 6.517], [3.867, 6.323, 8.346], [2.361, 9.172, 10.222], [5.434, 0.229, 7.773], [4.122, 8.143, 5.958], [0.414, 7.441, 10.037], [6.134, 4.733, 8.646], [9.126, 5.378, 7.159], [7.634, 10.082, 6.116], [3.843, 5.244, 7.152], [9.036, 0.277, 20.708], [5.509, 7.66, 23.078], [5.508, 10.383, 22.885], [0.52, 9.489, 18.425], [9.008, 7.659, 23.077], [7.26, 5.173, 24.839], [0.483, 4.75, 19.462], [7.448, 1.459, 21.132], [9.011, 10.383, 22.885], [0.258, 2.733, 24.889], [9.008, 3.88, 24.466], [8.313, 4.304, 20.998], [6.597, 9.105, 18.755], [3.758, 5.174, 24.84], [9.006, 2.409, 23.077], [3.668, 7.051, 18.128], [3.758, 7.982, 24.892], [7.258, 2.732, 24.895], [9.157, 7.451, 20.312], [0.287, 1.118, 21.287], [1.946, 6.201, 19.298], [9.01, 9.13, 24.468], [0.259, 7.982, 24.891], [0.259, 10.424, 24.842], [2.101, 3.55, 19.902], [1.999, 1.688, 20.433], [3.74, 6.757, 21.263], [6.942, 9.044, 16.792], [3.162, 2.812, 16.394], [8.979, 5.504, 19.493], [7.873, 9.062, 20.341], [0.257, 5.174, 24.84], [2.009, 3.88, 24.466], [3.014, 4.016, 17.906], [9.856, 3.338, 20.41], [4.346, 2.554, 18.798], [7.258, 10.422, 24.842], [3.142, 5.738, 16.808], [8.759, 3.136, 14.262], [9.01, 5.133, 22.882], [1.788, 0.717, 18.763], [2.009, 10.382, 22.885], [5.509, 5.134, 22.883], [5.509, 2.409, 23.079], [7.369, 6.344, 21.214], [5.509, 3.88, 24.466], [7.258, 6.545, 23.366], [9.622, 7.897, 18.489], [2.455, 8.582, 19.037], [0.59, 9.354, 16.515], [2.009, 2.408, 23.077], [5.543, 7.527, 19.307], [3.759, 2.733, 24.892], [3.758, 1.293, 23.368], [5.492, 1.939, 20.248], [7.259, 7.981, 24.893], [2.008, 5.133, 22.883], [2.009, 9.129, 24.467], [0.257, 6.414, 21.218], [5.81, 0.301, 19.125], [0.258, 6.544, 23.365], [5.509, 9.13, 24.468], [0.257, 1.294, 23.366], [2.008, 7.66, 23.075], [3.758, 10.424, 24.843], [3.826, 1.386, 21.225], [9.461, 0.247, 18.803], [1.907, 7.598, 20.729], [0.196, 8.91, 20.622], [7.258, 1.294, 23.368], [3.758, 6.545, 23.365], [5.42, 5.84, 20.581], [6.384, 3.895, 20.468], [5.83, 3.959, 14.553], [7.417, 7.766, 12.134], [0.914, 4.228, 17.677], [4.517, 8.31, 16.822], [1.37, 8.432, 14.686], [1.035, 4.052, 14.703], [4.467, 5.277, 18.95], [8.783, 0.713, 15.867], [2.72, 10.178, 14.783], [8.791, 6.36, 16.157], [3.574, 0.786, 17.121], [3.086, 5.818, 11.955]]}, "structure_after_r2SCAN": {"cell_angstrom": [10.5, 10.5, 30.0], "elements": "O Si Si O O O Si O O O O Si O Si Si O Si Si O O O Si Si O O O O O O O O O Si O O O Si Si O O O Si O O O O Si O Si O Si O O O O Si O O Si Si O O Si Si O O Si O Si O O O Hf O O Hf O O Hf O O O Hf Hf Hf O O Hf O O Hf O O Hf O O O Hf O O O O O O Hf Hf O O O O O O O O O O O Hf Hf O O O O O O Hf Hf O O Hf O O Hf Hf Hf O O O O Hf O Hf Hf Hf O Cs Cs O O Pb Cs O Cs O Cs Pb Cs", "tags": "1101111001111010111110111011011110010100000000110000011001111100100100001221221122211221221112221111111221112112122212211121221222112222211112211111111111111", "positions_angstrom": [[1.133, 2.42, 9.688], [1.64, 8.044, 9.28], [0.545, 3.571, 8.706], [10.152, 2.956, 11.922], [0.094, 4.737, 9.751], [8.498, 1.672, 9.699], [3.759, 2.196, 12.06], [4.433, 6.752, 5.119], [5.133, 9.379, 5.615], [9.758, 6.022, 12.016], [4.868, 5.511, 9.362], [10.016, 6.092, 10.48], [8.993, 0.834, 12.843], [8.955, 9.348, 6.755], [3.773, 10.208, 13.799], [5.259, 4.156, 5.175], [10.073, 10.331, 12.136], [5.385, 8.216, 15.557], [10.229, 9.084, 13.091], [5.98, 1.513, 10.016], [7.502, 2.714, 11.911], [8.358, 6.497, 8.009], [3.531, 9.942, 10.889], [4.774, 3.368, 11.945], [2.242, 2.885, 12.111], [4.256, 7.725, 7.556], [8.68, 6.491, 9.577], [0.913, 0.688, 11.78], [6.817, 6.023, 7.933], [4.09, 1.256, 13.402], [5.668, 6.99, 14.615], [4.991, 9.61, 14.721], [5.876, 0.06, 9.308], [9.848, 2.943, 7.732], [9.446, 10.3, 7.969], [3.482, 1.047, 10.898], [4.066, 5.213, 5.553], [0.975, 2.248, 11.323], [5.896, 3.523, 7.585], [5.955, 1.586, 5.66], [10.474, 4.151, 5.442], [6.244, 3.152, 6.039], [1.408, 8.662, 7.792], [2.59, 8.597, 5.552], [10.284, 9.016, 5.83], [8.441, 7.936, 7.329], [7.226, 2.501, 10.352], [9.518, 9.906, 10.651], [6.064, 0.06, 6.273], [7.864, 3.404, 5.853], [1.165, 8.214, 6.259], [2.559, 4.74, 5.105], [1.379, 4.453, 7.608], [7.316, 9.834, 9.374], [4.891, 9.55, 10.089], [1.242, 4.994, 6.057], [0.971, 6.608, 6.088], [2.626, 6.728, 9.247], [8.839, 2.486, 12.806], [8.76, 0.092, 9.411], [3.702, 9.34, 12.396], [7.049, 3.996, 9.75], [9.262, 3.897, 6.517], [3.867, 6.323, 8.346], [2.306, 9.216, 10.16], [5.434, 0.229, 7.773], [4.122, 8.143, 5.958], [0.411, 7.421, 10.053], [6.134, 4.733, 8.646], [9.126, 5.378, 7.159], [7.634, 10.082, 6.116], [3.843, 5.244, 7.152], [8.473, -0.276, 20.412], [4.907, 7.111, 22.791], [4.906, 9.834, 22.597], [0.041, 9.029, 18.174], [8.406, 7.11, 22.789], [6.658, 4.624, 24.552], [-0.109, 4.341, 19.083], [6.865, 0.906, 20.863], [8.409, 9.834, 22.598], [-0.344, 2.183, 24.602], [8.406, 3.331, 24.179], [7.764, 3.802, 20.682], [5.896, 8.65, 18.41], [3.156, 4.625, 24.552], [8.405, 1.86, 22.789], [3.172, 6.645, 17.952], [3.156, 7.433, 24.604], [6.656, 2.183, 24.608], [8.586, 6.958, 19.963], [-0.323, 0.641, 21.012], [1.425, 5.75, 19.003], [8.408, 8.58, 24.181], [-0.343, 7.432, 24.604], [-0.343, 9.875, 24.555], [1.491, 3.149, 19.587], [1.378, 1.312, 20.201], [3.131, 6.215, 20.991], [6.657, 8.629, 16.557], [2.745, 2.48, 16.155], [8.366, 5.021, 19.165], [7.286, 8.535, 19.896], [-0.344, 4.625, 24.552], [1.407, 3.33, 24.179], [2.487, 3.652, 17.656], [9.303, 2.869, 20.041], [3.761, 2.153, 18.618], [6.656, 9.873, 24.555], [2.694, 5.431, 16.545], [8.69, 3.126, 14.232], [8.408, 4.584, 22.595], [1.231, 0.294, 18.564], [1.407, 9.833, 22.598], [4.907, 4.585, 22.596], [4.907, 1.86, 22.792], [6.805, 5.823, 20.944], [4.907, 3.331, 24.179], [6.656, 5.996, 23.079], [9.322, 7.312, 18.204], [1.929, 8.15, 18.854], [0.213, 8.983, 16.267], [1.407, 1.859, 22.79], [4.97, 7.05, 19.159], [3.157, 2.184, 24.605], [3.156, 0.744, 23.08], [4.903, 1.461, 20.027], [6.657, 7.432, 24.606], [1.406, 4.584, 22.596], [1.407, 8.58, 24.18], [-0.335, 5.899, 20.912], [5.239, -0.107, 18.825], [-0.344, 5.995, 23.078], [4.908, 8.581, 24.181], [-0.345, 0.744, 23.079], [1.406, 7.111, 22.788], [3.156, 9.874, 24.556], [3.203, 0.903, 20.956], [8.966, -0.248, 18.534], [1.314, 7.098, 20.481], [-0.432, 8.43, 20.39], [6.656, 0.745, 23.081], [3.156, 5.996, 23.078], [4.862, 5.34, 20.342], [5.83, 3.391, 20.191], [5.663, 3.688, 14.67], [7.387, 7.83, 12.018], [0.398, 3.858, 17.316], [4.273, 8.018, 16.803], [1.187, 8.232, 14.465], [0.916, 4.244, 14.394], [3.946, 4.832, 18.678], [8.488, 0.621, 15.797], [2.391, 10.076, 14.59], [8.517, 6.215, 15.612], [3.051, 0.446, 16.969], [3.605, 5.947, 12.117]]}, "run_times": ["melt and quench of 2 cells with the learned potential PET-MAD, 64 runs (157 atoms): 2,016 to 4,639 s each on 4 vCPUs (AMD EPYC, Intel Xeon).", "r²SCAN relaxation, 127 runs (157 atoms): 111 to 1,214 s each on 16 vCPUs (AMD EPYC, Intel Xeon).", "HSE06 single point, 4 runs (157 atoms): 427 to 659 s each on 16 vCPUs (AMD EPYC)."]}